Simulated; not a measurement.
{"formula": "Cu2HgSiTe3Se", "space_group": "Cm", "property": "Seebeck coefficient against doping and temperature", "of": {"carriers": "electrons"}, "method": {"name": "Boltzmann equation at a constant relaxation time, on r²SCAN's bands with spin–orbit coupling and without rVV10", "program": "Our DFT code and BoltzTraP2 26.3.1", "known_error": "In our tests on six undoped semimetals at 300 K, it had the wrong sign in four, and missed the measured coefficients by 9 to 177 μV/K. In later tests with our DFT code on ScAs and WSi₂, whose bands overlap by over 1 eV, it had the right signs, and missed their small coefficients by up to 7 μV/K. In our tests on 18 doped crystals with gaps under 1 eV in r²SCAN, it missed 76 measured coefficients by 24 μV/K in the median, and nine in ten by under 100."}, "notes": ["BoltzTraP2 interpolated the bands from 441 k-points that symmetry leaves distinct, and misses further points near the edges by about 2 meV.", "The undoped values hang on the gap, and the coefficient above all on the assumption that electrons and holes have the same relaxation time.", "Each mass is that of one parabolic band with as many electrons and the same conductivity or Seebeck coefficient. Those are of the electrons alone, and count the undoped crystal's own among them.", "The values without an axis are for grains of all orientations side by side. In so low a symmetry the axes are the conductivity's principal ones, which are found anew at each doping and temperature.", "While one sign of carrier conducts, the coefficient depends on how the relaxation time changes with energy, and not on its length. The second set of values has scattering in proportion to the density of states, which in doped crystals missed measurements by more, nearly always falling short, and sometimes had the wrong sign.", "Doping only moves the Fermi level in the static crystal's bands, which is crude at 10²¹ per cm³. Phonon drag and polarons are left out, and whether the crystal can be so doped or so heated isn't calculated.", "The remaining notes are on the crystal's structure and ground state.", "r²SCAN+rVV10 puts Cu's and Ag's filled d levels too high, so such a compound's gap is typically 0.6 to 1.1 eV too narrow, and can close.", "With spin–orbit coupling a gap in r²SCAN+rVV10 is usually too narrow, so it needn't be nearer the real one than the gap without."], "caution": "Some of these results are doubtful; see the notes after them.", "values": {"net_doping_per_cm3": [1e+18, 1e+19, 1e+20, 1e+21], "seebeck_coefficient_microvolt_per_K": {"300 K": [-144, -107, -41, null], "600 K": [-77, -143, -84, null], "900 K": [-71, -110, -123, null]}, "seebeck_coefficient_with_scattering_by_density_of_states_microvolt_per_K": {"300 K": [-153, -58, 0, null], "600 K": [-122, -98, -12, null], "900 K": [-106, -98, -30, null]}, "seebeck_coefficient_by_axis_microvolt_per_K": {"best conducting": {"300 K": [-132, -111, -43, null], "600 K": [-62, -150, -86, null], "900 K": [-74, -119, -126, null]}, "second": {"300 K": [-179, -101, -40, null], "600 K": [-113, -147, -85, null], "900 K": [-96, -126, -128, null]}, "third": {"300 K": [-99, -112, -39, null], "600 K": [-50, -119, -77, null], "900 K": [-27, -64, -105, null]}}, "conductivity_over_relaxation_time_1e18_per_ohm_m_s": {"300 K": [0.28, 1.6, 12, null], "600 K": [1.1, 1.8, 12, null], "900 K": [2.8, 3.1, 11, null]}, "conductivity_over_relaxation_time_by_axis_1e18_per_ohm_m_s": {"best conducting": {"300 K": [0.34, 2.0, 16, null], "600 K": [1.5, 2.3, 16, null], "900 K": [3.6, 4.1, 15, null]}, "second": {"300 K": [0.32, 1.8, 12, null], "600 K": [1.2, 2.0, 12, null], "900 K": [2.8, 3.3, 12, null]}, "third": {"300 K": [0.17, 0.87, 7.2, null], "600 K": [0.76, 1.1, 6.8, null], "900 K": [1.9, 2.0, 6.3, null]}}, "undoped_seebeck_coefficient_microvolt_per_K": {"300 K": -53, "600 K": -62, "900 K": -66}, "undoped_seebeck_coefficient_with_scattering_by_density_of_states_microvolt_per_K": {"300 K": -148, "600 K": -123, "900 K": -106}, "undoped_seebeck_coefficient_by_axis_microvolt_per_K": {"best conducting": {"300 K": 33, "600 K": -39, "900 K": -68}, "second": {"300 K": -135, "600 K": -102, "900 K": -92}, "third": {"300 K": -97, "600 K": -43, "900 K": -23}}, "undoped_conductivity_over_relaxation_time_1e18_per_ohm_m_s": {"300 K": 0.21, "600 K": 1.1, "900 K": 2.7}, "undoped_conductivity_over_relaxation_time_by_axis_1e18_per_ohm_m_s": {"best conducting": {"300 K": 0.28, "600 K": 1.4, "900 K": 3.5}, "second": {"300 K": 0.22, "600 K": 1.2, "900 K": 2.8}, "third": {"300 K": 0.13, "600 K": 0.74, "900 K": 1.8}}, "undoped_carriers_of_each_sign_per_cm3": {"300 K": 8e+17, "600 K": 5.3e+18, "900 K": 1.5e+19}, "fermi_level_above_the_conduction_band_bottom_eV": {"300 K": [0.0, 0.09, 0.32, null], "600 K": [0.02, 0.07, 0.31, null], "900 K": [0.05, 0.07, 0.28, null]}, "conductivity_mass_in_electron_masses": {"300 K": [0.17, 0.18, 0.24, null], "600 K": [0.19, 0.19, 0.24, null], "900 K": [0.21, 0.22, 0.26, null]}, "seebeck_mass_in_electron_masses": {"300 K": [0.16, 0.18, 0.3, null], "600 K": [0.2, 0.21, 0.32, null], "900 K": [0.25, 0.26, 0.34, null]}, "highest_power_factor_over_relaxation_time_1e10_W_per_m_K2_s": {"300 K": 2.8, "600 K": 11, "900 K": 22}, "doping_at_that_power_factor_per_cm3": {"300 K": 3e+20, "600 K": 3e+20, "900 K": 4e+20}, "seebeck_coefficient_at_that_power_factor_microvolt_per_K": {"300 K": -31, "600 K": -60, "900 K": -84}, "with_a_coefficient_of_at_least_100_microvolt_per_K": {"highest_power_factor_over_relaxation_time_1e10_W_per_m_K2_s": {"300 K": 1.8, "600 K": 7.3, "900 K": 20}, "doping_at_that_power_factor_per_cm3": {"300 K": 1e+19, "600 K": 6e+19, "900 K": 2e+20}, "seebeck_coefficient_at_that_power_factor_microvolt_per_K": {"300 K": -101, "600 K": -101, "900 K": -101}}, "gap_of_these_bands_eV": 0.07}, "structure": {"cell": {"a": 8.51, "b": 8.543, "c": 7.121, "beta": 126.05}, "sites": [["Cu", "4b", 0, 0.2365, 0], ["Hg", "2a", 0.5011, 0, 0.4891], ["Si", "2a", 0.0069, 0, 0.4757], ["Te", "2a", 0.6368, 0, 0.2091], ["Te", "4b", 0.1328, 0.2275, 0.7585], ["Se", "2a", 0.0989, 0, 0.2275]], "relaxed_in": "r²SCAN+rVV10", "starting_structure": "a calculated one from the Open Quantum Materials Database"}, "ground_state": {"method": "r²SCAN+rVV10", "program": "our DFT code", "energy_above_hull_meV_per_atom": 23, "magnetic_order": "none"}, "repeats": [{"of": "Boltzmann transport at a constant relaxation time", "report": ["Where the record gives no value, any figure that this repeat has for it isn't a value either.", "It rests on VASP's bands in r²SCAN, with spin–orbit coupling. Only the bands were repeated. Any amount by which they were moved apart is set by the first code's gaps, and is unchecked. The interpolation, the sums and what is assumed of the scattering are the same for both codes.", "The bands then have a gap of 0.05 eV.", "At the same dopings, the Seebeck coefficients in μV/K are −125, −106, −41 and none at 300 K; −74, −136, −84 and none at 600 K; −70, −105, −122 and none at 900 K.", "Undoped, the coefficient is −48 at 300 K; −60 at 600 K; −65 at 900 K.", "The doped conductivities over the relaxation time, in 10¹⁸/(Ω m s), are 0.32, 1.6, 12 and none at 300 K; 1.3, 1.9, 12 and none at 600 K; 2.9, 3.3, 11 and none at 900 K."], "run_times": {"this_calculation": ["BoltzTraP2, band interpolation and Boltzmann transport (8 atoms, 10 bands, 441 irreducible k-points): 30 s on 4 vCPUs (AMD EPYC).", "BoltzTraP2, band interpolation and search for valleys (8 atoms, 10 bands, 441 irreducible k-points): 27 s on 4 vCPUs (AMD EPYC)."]}}], "notes_on_the_results": {"notes": ["The undoped crystal's own electrons and holes change the coefficient by 10 μV/K or more up to 10¹⁸ per cm³ at 300 K, up to 10¹⁹ at 600 K and up to 10¹⁹ at 900 K, and the second set's often at heavier doping and lower temperature too. Those values hang on the gap, and on giving electrons and holes the same relaxation time. r²SCAN usually makes a gap too narrow. HSE06 gives these bands a gap of 0.59 eV.", "The bands have a gap of 0.07 eV, against a gap of 0.16 eV without spin–orbit coupling. A narrow gap or an overlap can change much with the method, and these results with it.", "Within 0.3 eV of their bottom, the conduction bands have minima at the zone-boundary point k = (1, 0, −0.5) (one valley) and at Γ (one valley, 0.12 eV higher). Here k is in the reciprocal axes of the conventional cell. Valleys with a barrier of under 15 meV between them count as one.", "A null Seebeck coefficient at one doping is where the Fermi level would lie over 0.5 eV beyond the gap, which wasn't calculated.", "The highest power factor is sought among the dopings of 10¹⁷ to 10²¹ per cm³ that give the coefficient the carriers' own sign, and leave the Fermi level within 0.5 eV of the gap. At 300, 600 and 900 K it is still rising at one of those limits. At 300, 600 and 900 K its coefficient is under 100 μV/K in size, so the carriers' own conduction of heat would leave a poor thermoelectric."]}, "run_times": {"this_property": ["Our DFT code, r²SCAN single point, 2 runs (8 atoms): 12 s (48 k-points) and 28 s (200 k-points) on 4 vCPUs (AMD EPYC).", "Our DFT code, r²SCAN single point with band energies (8 atoms, 5×5×5 k-mesh, bands at 172 k-points): 15 s on 16 vCPUs (AMD EPYC).", "Our DFT code, r²SCAN single point with band energies, 2 runs (8 atoms, 5×5×5 k-mesh): 20 s (bands at 10 k-points) and 20 s (bands at 5 k-points) on 4 vCPUs (AMD EPYC).", "Our DFT code, r²SCAN+SOC single point with band energies, 4 runs (8 atoms, 100 k-points): from 37 s (bands at 63 k-points) to 89 s (bands at 175 k-points) on 16 vCPUs (AMD EPYC), summing to 4.3 min.", "BoltzTraP2, band interpolation and Boltzmann transport (8 atoms, 10 bands, 441 irreducible k-points): 20 s on 4 vCPUs (AMD EPYC).", "BoltzTraP2, band interpolation and search for valleys (8 atoms, 10 bands, 441 irreducible k-points): 19 s on 4 vCPUs (AMD EPYC).", "Together these used 81 vCPU-minutes."]}}